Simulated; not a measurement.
{"formula": "P4O7Se", "space_group": "P-1", "property": "refractive index and optical absorption", "method": {"name": "r²SCAN+rVV10 by independent particles, moved to HSE06's gap, without excitons, local fields, phonons or spin–orbit coupling", "program": "dft", "known_error": "In our tests on three crystals of molecules or rare-gas atoms the refractive index was 6 to 9% too high, partly because their relaxed cells are denser than the measured ones."}, "notes": ["Local fields, which are strong in a molecule or a molecular ion, would lower the index most along its bonds, and can halve the birefringence.", "The onsets rest on HSE06's gap, which is too narrow in such crystals, and leave out excitons, which lower a real edge and so take back much of that error, or reverse it. In our two tests, that gap lay 0.3 and 0.4 eV above the measured edge of absorption.", "Coordinates of k are in the reciprocal axes of the conventional cell.", "The remaining notes are on the crystal's structure and ground state.", "In a crystal of molecules, the gap in r²SCAN+rVV10 was typically 35 to 45% narrower than by G₀W₀ in our tests."], "values": {"refractive_index_at_long_wavelengths": 1.82, "electronic_permittivity": 3.3, "refractive_index_at_589_nm": 1.86, "refractive_index_at_589_nm_by_polarisation": {"at 42° from a": 1.74, "at 31° from b": 1.82, "at 23° from c": 2.0}, "birefringence_at_long_wavelengths": 0.234, "birefringence_at_589_nm": 0.266, "abbe_number": 28, "onset_of_direct_absorption_at_1_per_μm_eV": 4.74, "onset_above_band_gap_eV": 0.16, "onset_of_direct_absorption_at_10_per_μm_eV": 4.88, "direct_absorption_at_589_nm_per_μm": 0, "efficiency_of_an_ideal_solar_cell_0.5_μm_thick_by_direct_absorption_percent": 0.0}, "structure": {"cell": {"a": 6.68, "b": 7.15, "c": 8.168, "alpha": 93.58, "beta": 104.96, "gamma": 94.52}, "sites": [["P", "2i", 0.1312, 0.2738, 0.2675], ["P", "2i", 0.2047, 0.0227, 0.8601], ["P", "2i", 0.2369, 0.7527, 0.6021], ["P", "2i", 0.2796, 0.6438, 0.9461], ["O", "2i", -0.0086, 0.7088, 0.5763], ["O", "2i", 0.0342, 0.0504, 0.192], ["O", "2i", 0.0259, 0.6166, 0.8742], ["O", "2i", 0.2538, 0.2202, 0.922], ["O", "2i", 0.2767, 0.9674, 0.6921], ["O", "2i", 0.3095, 0.8795, 0.9882], ["O", "2i", 0.3381, 0.6363, 0.7586], ["Se", "2i", 0.3462, 0.7189, 0.3934]], "relaxed_in": "r²SCAN+rVV10", "starting_structure": "a calculated one from the Materials Project"}, "ground_state": {"method": "r²SCAN+rVV10", "program": "dft", "energy_above_hull_meV_per_atom": 101, "magnetic_order": "none"}, "notes_on_the_results": {"notes": ["Every transition is moved up by 0.78 eV, which makes the least direct gap 4.68 eV, as in HSE06. The band gap in HSE06 is 4.59 eV, and without phonons nothing is absorbed between the two.", "The transition across r²SCAN+rVV10's least direct gap, at the zone-boundary point k = (0.5, 0, −0.5), is forbidden or nearly so: its Kane energy 2|p|²/m is under 0.01 eV. The first transition at that point whose mean Kane energy is 1 eV or more lies 0.21 eV higher.", "The polarisations' onsets lie close together: their spread, from where one reaches 1 per μm to where all do, is 0.08 eV.", "Up to 12 eV, the mean ε₂, smoothed by 0.1 eV, has peaks of 3.3 at 5.3 eV, 3.4 at 7.7 eV and 2.5 at 9.9 eV."]}, "run_times": {"this_property": ["HSE06 single point with band energies (24 atoms, 18 k-points, bands at 8 k-points): 21 s on 16 vCPUs (AMD EPYC).", "r²SCAN+rVV10 single point with independent-particle optics (24 atoms, 48 k-points, 24-point k-mesh for the optics, 156 bands, k·p interpolation between the k-points): 60 s on 16 vCPUs (Intel Xeon).", "r²SCAN+rVV10 single point with independent-particle optics (24 atoms, 48 k-points, 1 k-point for the optics, 44 empty bands): 20 s on 16 vCPUs (AMD EPYC).", "Together these used 27 vCPU-minutes."]}}